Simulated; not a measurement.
{"series": "dissociative adsorption, as the reaction changes (crystal: Si₀.₇₅Ge₀.₂₅; face: (001)-2×1; cover of the other sites: none; at the two atoms of one dimer (bare Si and bare Si))", "what_changes": "the reaction", "about": "These values are gathered from the members' own records, and the series may have further members that aren't given here. A pair of members is compared in the methods that have both. The methods disagree on it if two put it in opposite orders, each by more than any stated margin, and it's otherwise too close to tell if one is within that margin. Signs are counted likewise. A percentage is null where the mean size is within the margin. Agreement between methods doesn't show that they're right.", "quantities": [{"quantity": "the barrier from the lowest earlier minimum on the surface to the saddle, in eV", "methods_and_checks": ["Plane-wave PAW DFT on slabs in the DFT code, with no zero-point terms. A learned potential proposed the structures, r²SCAN+rVV10 converged them, and any other method is a single point on those. This sort of step missed our check against measurements. Against 3 measured activation energies of hydrides' and HCl's sticking on Si(001) and Ge(001), with zero-point terms added and the lowest of our mechanisms for each, r²SCAN+rVV10 was off by 0.33 eV on average (98% of their mean size), and too low in each. On the same structures the error was 0.26 eV (77%) in HSE06-D3(BJ), 0.21 eV (62%) in rev-vdW-DF2, 0.19 eV (57%) in RPBE. An apparent activation energy of sticking is only a rough measure of the saddle's energy from the gas. RPBE has no dispersion term, so can put a state that dispersion binds, as it does a large adsorbed molecule, far too high. The methods' agreement is therefore also counted without it."], "members": [{"member": "AsH₃(g) → AsH₂* + H*", "r²SCAN+rVV10": 0.61, "HSE06-D3(BJ)": 0.68, "rev-vdW-DF2": 0.59, "RPBE": 0.57}, {"member": "BH₃(g) → BH₂* + H*", "note": "Its own record lists a doubt. In its lowest product a fragment is also bonded to a further atom of the surface, and other members may have missed such a form.", "r²SCAN+rVV10": 0.09, "HSE06-D3(BJ)": 0.1, "rev-vdW-DF2": 0.09, "RPBE": 0.09}, {"member": "GeH₄(g) → GeH₃* + H*", "r²SCAN+rVV10": 0.49, "HSE06-D3(BJ)": 0.54, "rev-vdW-DF2": 0.5, "RPBE": 0.29}, {"member": "PH₃(g) → PH₂* + H*", "r²SCAN+rVV10": 0.87, "HSE06-D3(BJ)": 0.95, "rev-vdW-DF2": 0.85, "RPBE": 0.8}, {"member": "SiH₂Cl₂(g) → SiHCl₂* + H*", "note": "Its own record lists a doubt.", "r²SCAN+rVV10": 0.2, "HSE06-D3(BJ)": 0.24, "rev-vdW-DF2": 0.29, "RPBE": 0.17}, {"member": "SiH₃CH₃(g) → SiH₂CH₃* + H*", "r²SCAN+rVV10": 0.42, "HSE06-D3(BJ)": 0.46, "rev-vdW-DF2": 0.47, "RPBE": 0.28}, {"member": "SiH₄(g) → SiH₃* + H*", "r²SCAN+rVV10": 0.27, "HSE06-D3(BJ)": 0.34, "rev-vdW-DF2": 0.35, "RPBE": 0.17}, {"member": "Si₂H₆(g) → Si₂H₅* + H*", "note": "Its own record lists a doubt.", "r²SCAN+rVV10": 0.2, "HSE06-D3(BJ)": 0.26, "rev-vdW-DF2": 0.28, "RPBE": 0.18}], "agreement": {"margin": 0.03, "all methods but RPBE": {"on_each_member's_sign": {"agree": 8, "disagree": 0}, "on_each_pair's_order": {"agree": 26, "disagree": 0, "too_close_to_tell": 2}}, "all methods": {"on_each_member's_sign": {"agree": 8, "disagree": 0}, "on_each_pair's_order": {"agree": 24, "disagree": 0, "too_close_to_tell": 4}}, "HSE06-D3(BJ) against r²SCAN+rVV10": {"on_each_member's_sign": {"agree": 8, "disagree": 0}, "on_each_pair's_order": {"agree": 27, "disagree": 0, "too_close_to_tell": 1}, "mean_difference": 0.0525, "mean_absolute_difference_as_percent_of_the_mean_size": 13.3, "mean_absolute_difference_in_changes_between_members_as_percent_of_their_mean_size": 8.7}, "rev-vdW-DF2 against r²SCAN+rVV10": {"on_each_member's_sign": {"agree": 8, "disagree": 0}, "on_each_pair's_order": {"agree": 26, "disagree": 0, "too_close_to_tell": 2}, "mean_difference": 0.0337, "mean_absolute_difference_as_percent_of_the_mean_size": 11.1, "mean_absolute_difference_in_changes_between_members_as_percent_of_their_mean_size": 18.2}, "RPBE against r²SCAN+rVV10": {"on_each_member's_sign": {"agree": 8, "disagree": 0}, "on_each_pair's_order": {"agree": 24, "disagree": 0, "too_close_to_tell": 4}, "mean_difference": -0.075, "mean_absolute_difference_as_percent_of_the_mean_size": 19.0, "mean_absolute_difference_in_changes_between_members_as_percent_of_their_mean_size": 26.3}}}, {"quantity": "the largest rise on the whole way from the reactants to the products, any desorption included, in eV", "methods_and_checks": ["Plane-wave PAW DFT on slabs in the DFT code, with no zero-point terms. A learned potential proposed the structures, r²SCAN+rVV10 converged them, and any other method is a single point on those. This sort of step missed our check against measurements. Against 3 measured activation energies of hydrides' and HCl's sticking on Si(001) and Ge(001), with zero-point terms added and the lowest of our mechanisms for each, r²SCAN+rVV10 was off by 0.33 eV on average (98% of their mean size), and too low in each. On the same structures the error was 0.26 eV (77%) in HSE06-D3(BJ), 0.21 eV (62%) in rev-vdW-DF2, 0.19 eV (57%) in RPBE. An apparent activation energy of sticking is only a rough measure of the saddle's energy from the gas. RPBE has no dispersion term, so can put a state that dispersion binds, as it does a large adsorbed molecule, far too high. The methods' agreement is therefore also counted without it."], "members": [{"member": "AsH₃(g) → AsH₂* + H*", "r²SCAN+rVV10": 0.61, "HSE06-D3(BJ)": 0.68, "rev-vdW-DF2": 0.59, "RPBE": 0.57}, {"member": "BH₃(g) → BH₂* + H*", "note": "Its own record lists a doubt. In its lowest product a fragment is also bonded to a further atom of the surface, and other members may have missed such a form.", "r²SCAN+rVV10": 0.09, "HSE06-D3(BJ)": 0.1, "rev-vdW-DF2": 0.09, "RPBE": 0.09}, {"member": "GeH₄(g) → GeH₃* + H*", "r²SCAN+rVV10": 0.49, "HSE06-D3(BJ)": 0.54, "rev-vdW-DF2": 0.5, "RPBE": 0.36}, {"member": "PH₃(g) → PH₂* + H*", "r²SCAN+rVV10": 0.87, "HSE06-D3(BJ)": 0.95, "rev-vdW-DF2": 0.85, "RPBE": 0.8}, {"member": "SiH₂Cl₂(g) → SiHCl₂* + H*", "note": "Its own record lists a doubt.", "r²SCAN+rVV10": 0.2, "HSE06-D3(BJ)": 0.24, "rev-vdW-DF2": 0.29, "RPBE": 0.38}, {"member": "SiH₃CH₃(g) → SiH₂CH₃* + H*", "r²SCAN+rVV10": 0.42, "HSE06-D3(BJ)": 0.46, "rev-vdW-DF2": 0.47, "RPBE": 0.32}, {"member": "SiH₄(g) → SiH₃* + H*", "r²SCAN+rVV10": 0.27, "HSE06-D3(BJ)": 0.34, "rev-vdW-DF2": 0.35, "RPBE": 0.33}, {"member": "Si₂H₆(g) → Si₂H₅* + H*", "note": "Its own record lists a doubt.", "r²SCAN+rVV10": 0.2, "HSE06-D3(BJ)": 0.26, "rev-vdW-DF2": 0.28, "RPBE": 0.33}], "agreement": {"margin": 0.03, "all methods but RPBE": {"on_each_member's_sign": {"agree": 8, "disagree": 0}, "on_each_pair's_order": {"agree": 26, "disagree": 0, "too_close_to_tell": 2}}, "all methods": {"on_each_member's_sign": {"agree": 8, "disagree": 0}, "on_each_pair's_order": {"agree": 18, "disagree": 2, "too_close_to_tell": 8}}, "HSE06-D3(BJ) against r²SCAN+rVV10": {"on_each_member's_sign": {"agree": 8, "disagree": 0}, "on_each_pair's_order": {"agree": 27, "disagree": 0, "too_close_to_tell": 1}, "mean_difference": 0.0525, "mean_absolute_difference_as_percent_of_the_mean_size": 13.3, "mean_absolute_difference_in_changes_between_members_as_percent_of_their_mean_size": 8.7}, "rev-vdW-DF2 against r²SCAN+rVV10": {"on_each_member's_sign": {"agree": 8, "disagree": 0}, "on_each_pair's_order": {"agree": 26, "disagree": 0, "too_close_to_tell": 2}, "mean_difference": 0.0337, "mean_absolute_difference_as_percent_of_the_mean_size": 11.1, "mean_absolute_difference_in_changes_between_members_as_percent_of_their_mean_size": 18.2}, "RPBE against r²SCAN+rVV10": {"on_each_member's_sign": {"agree": 8, "disagree": 0}, "on_each_pair's_order": {"agree": 19, "disagree": 2, "too_close_to_tell": 7}, "mean_difference": 0.00375, "mean_absolute_difference_as_percent_of_the_mean_size": 22.5, "mean_absolute_difference_in_changes_between_members_as_percent_of_their_mean_size": 44.0}}}, {"quantity": "the saddle's energy from the gas, in eV", "methods_and_checks": ["Plane-wave PAW DFT on slabs in the DFT code, with no zero-point terms. A learned potential proposed the structures, r²SCAN+rVV10 converged them, and any other method is a single point on those. This sort of step missed our check against measurements. Against 3 measured activation energies of hydrides' and HCl's sticking on Si(001) and Ge(001), with zero-point terms added and the lowest of our mechanisms for each, r²SCAN+rVV10 was off by 0.33 eV on average (98% of their mean size), and too low in each. On the same structures the error was 0.26 eV (77%) in HSE06-D3(BJ), 0.21 eV (62%) in rev-vdW-DF2, 0.19 eV (57%) in RPBE. An apparent activation energy of sticking is only a rough measure of the saddle's energy from the gas. RPBE has no dispersion term, so can put a state that dispersion binds, as it does a large adsorbed molecule, far too high. The methods' agreement is therefore also counted without it."], "members": [{"member": "AsH₃(g) → AsH₂* + H*", "r²SCAN+rVV10": -0.38, "HSE06-D3(BJ)": -0.49, "rev-vdW-DF2": -0.24, "RPBE": 0.15}, {"member": "BH₃(g) → BH₂* + H*", "note": "Its own record lists a doubt. In its lowest product a fragment is also bonded to a further atom of the surface, and other members may have missed such a form.", "r²SCAN+rVV10": -2.09, "HSE06-D3(BJ)": -2.03, "rev-vdW-DF2": -1.85, "RPBE": -1.54}, {"member": "GeH₄(g) → GeH₃* + H*", "r²SCAN+rVV10": -0.08, "HSE06-D3(BJ)": -0.15, "rev-vdW-DF2": 0.01, "RPBE": 0.36}, {"member": "PH₃(g) → PH₂* + H*", "r²SCAN+rVV10": -0.54, "HSE06-D3(BJ)": -0.57, "rev-vdW-DF2": -0.38, "RPBE": 0.02}, {"member": "SiH₂Cl₂(g) → SiHCl₂* + H*", "note": "Its own record lists a doubt.", "r²SCAN+rVV10": -0.24, "HSE06-D3(BJ)": -0.37, "rev-vdW-DF2": -0.15, "RPBE": 0.38}, {"member": "SiH₃CH₃(g) → SiH₂CH₃* + H*", "r²SCAN+rVV10": -0.28, "HSE06-D3(BJ)": -0.35, "rev-vdW-DF2": -0.14, "RPBE": 0.32}, {"member": "SiH₄(g) → SiH₃* + H*", "r²SCAN+rVV10": -0.14, "HSE06-D3(BJ)": -0.19, "rev-vdW-DF2": -0.01, "RPBE": 0.33}, {"member": "Si₂H₆(g) → Si₂H₅* + H*", "note": "Its own record lists a doubt.", "r²SCAN+rVV10": -0.42, "HSE06-D3(BJ)": -0.56, "rev-vdW-DF2": -0.31, "RPBE": 0.33}], "agreement": {"margin": 0.03, "all methods but RPBE": {"on_each_member's_sign": {"agree": 6, "disagree": 0, "too_close_to_tell": 2}, "on_each_pair's_order": {"agree": 25, "disagree": 0, "too_close_to_tell": 3}}, "all methods": {"on_each_member's_sign": {"agree": 1, "disagree": 6, "too_close_to_tell": 1}, "on_each_pair's_order": {"agree": 18, "disagree": 2, "too_close_to_tell": 8}}, "HSE06-D3(BJ) against r²SCAN+rVV10": {"on_each_member's_sign": {"agree": 8, "disagree": 0}, "on_each_pair's_order": {"agree": 26, "disagree": 0, "too_close_to_tell": 2}, "mean_difference": -0.0675, "mean_absolute_difference_as_percent_of_the_mean_size": 15.8, "mean_absolute_difference_in_changes_between_members_as_percent_of_their_mean_size": 12.4}, "rev-vdW-DF2 against r²SCAN+rVV10": {"on_each_member's_sign": {"agree": 6, "disagree": 0, "too_close_to_tell": 2}, "on_each_pair's_order": {"agree": 26, "disagree": 0, "too_close_to_tell": 2}, "mean_difference": 0.137, "mean_absolute_difference_as_percent_of_the_mean_size": 26.4, "mean_absolute_difference_in_changes_between_members_as_percent_of_their_mean_size": 9.0}, "RPBE against r²SCAN+rVV10": {"on_each_member's_sign": {"agree": 1, "disagree": 6, "too_close_to_tell": 1}, "on_each_pair's_order": {"agree": 20, "disagree": 2, "too_close_to_tell": 6}, "mean_difference": 0.565, "mean_absolute_difference_as_percent_of_the_mean_size": 108.4, "mean_absolute_difference_in_changes_between_members_as_percent_of_their_mean_size": 18.8}}}, {"quantity": "the adsorption energy, in eV", "methods_and_checks": ["Plane-wave PAW DFT on slabs in the DFT code, with no zero-point terms. A learned potential proposed the structures, r²SCAN+rVV10 converged them, and any other method is a single point on those. This sort of step missed our check against measurements. Against 3 measured activation energies of hydrides' and HCl's sticking on Si(001) and Ge(001), with zero-point terms added and the lowest of our mechanisms for each, r²SCAN+rVV10 was off by 0.33 eV on average (98% of their mean size), and too low in each. On the same structures the error was 0.26 eV (77%) in HSE06-D3(BJ), 0.21 eV (62%) in rev-vdW-DF2, 0.19 eV (57%) in RPBE. An apparent activation energy of sticking is only a rough measure of the saddle's energy from the gas. RPBE has no dispersion term, so can put a state that dispersion binds, as it does a large adsorbed molecule, far too high. The methods' agreement is therefore also counted without it."], "members": [{"member": "AsH₃(g) → AsH₂* + H*", "r²SCAN+rVV10": -0.99, "HSE06-D3(BJ)": -1.17, "rev-vdW-DF2": -0.83, "RPBE": -0.42}, {"member": "BH₃(g) → BH₂* + H*", "note": "Its own record lists a doubt. In its lowest product a fragment is also bonded to a further atom of the surface, and other members may have missed such a form.", "r²SCAN+rVV10": -2.18, "HSE06-D3(BJ)": -2.12, "rev-vdW-DF2": -1.94, "RPBE": -1.63}, {"member": "GeH₄(g) → GeH₃* + H*", "r²SCAN+rVV10": -0.57, "HSE06-D3(BJ)": -0.69, "rev-vdW-DF2": -0.49, "RPBE": 0.07}, {"member": "PH₃(g) → PH₂* + H*", "r²SCAN+rVV10": -1.41, "HSE06-D3(BJ)": -1.52, "rev-vdW-DF2": -1.23, "RPBE": -0.79}, {"member": "SiH₂Cl₂(g) → SiHCl₂* + H*", "note": "Its own record lists a doubt.", "r²SCAN+rVV10": -0.44, "HSE06-D3(BJ)": -0.61, "rev-vdW-DF2": -0.44, "RPBE": 0.2}, {"member": "SiH₃CH₃(g) → SiH₂CH₃* + H*", "r²SCAN+rVV10": -0.69, "HSE06-D3(BJ)": -0.81, "rev-vdW-DF2": -0.61, "RPBE": 0.04}, {"member": "SiH₄(g) → SiH₃* + H*", "r²SCAN+rVV10": -0.42, "HSE06-D3(BJ)": -0.54, "rev-vdW-DF2": -0.36, "RPBE": 0.16}, {"member": "Si₂H₆(g) → Si₂H₅* + H*", "note": "Its own record lists a doubt.", "r²SCAN+rVV10": -0.62, "HSE06-D3(BJ)": -0.82, "rev-vdW-DF2": -0.58, "RPBE": 0.15}], "agreement": {"margin": 0.03, "all methods but RPBE": {"on_each_member's_sign": {"agree": 8, "disagree": 0}, "on_each_pair's_order": {"agree": 26, "disagree": 0, "too_close_to_tell": 2}}, "all methods": {"on_each_member's_sign": {"agree": 3, "disagree": 5}, "on_each_pair's_order": {"agree": 23, "disagree": 2, "too_close_to_tell": 3}}, "HSE06-D3(BJ) against r²SCAN+rVV10": {"on_each_member's_sign": {"agree": 8, "disagree": 0}, "on_each_pair's_order": {"agree": 26, "disagree": 0, "too_close_to_tell": 2}, "mean_difference": -0.12, "mean_absolute_difference_as_percent_of_the_mean_size": 14.8, "mean_absolute_difference_in_changes_between_members_as_percent_of_their_mean_size": 12.5}, "rev-vdW-DF2 against r²SCAN+rVV10": {"on_each_member's_sign": {"agree": 8, "disagree": 0}, "on_each_pair's_order": {"agree": 26, "disagree": 0, "too_close_to_tell": 2}, "mean_difference": 0.105, "mean_absolute_difference_as_percent_of_the_mean_size": 11.5, "mean_absolute_difference_in_changes_between_members_as_percent_of_their_mean_size": 14.5}, "RPBE against r²SCAN+rVV10": {"on_each_member's_sign": {"agree": 3, "disagree": 5}, "on_each_pair's_order": {"agree": 24, "disagree": 1, "too_close_to_tell": 3}, "mean_difference": 0.637, "mean_absolute_difference_as_percent_of_the_mean_size": 69.7, "mean_absolute_difference_in_changes_between_members_as_percent_of_their_mean_size": 13.7}}}, {"quantity": "the reaction energy, in eV", "methods_and_checks": ["Plane-wave PAW DFT on slabs in the DFT code, with no zero-point terms. A learned potential proposed the structures, r²SCAN+rVV10 converged them, and any other method is a single point on those. This sort of step missed our check against measurements. Against 3 measured activation energies of hydrides' and HCl's sticking on Si(001) and Ge(001), with zero-point terms added and the lowest of our mechanisms for each, r²SCAN+rVV10 was off by 0.33 eV on average (98% of their mean size), and too low in each. On the same structures the error was 0.26 eV (77%) in HSE06-D3(BJ), 0.21 eV (62%) in rev-vdW-DF2, 0.19 eV (57%) in RPBE. An apparent activation energy of sticking is only a rough measure of the saddle's energy from the gas. RPBE has no dispersion term, so can put a state that dispersion binds, as it does a large adsorbed molecule, far too high. The methods' agreement is therefore also counted without it."], "members": [{"member": "AsH₃(g) → AsH₂* + H*", "r²SCAN+rVV10": -2.47, "HSE06-D3(BJ)": -2.53, "rev-vdW-DF2": -2.21, "RPBE": -1.82}, {"member": "BH₃(g) → BH₂* + H*", "note": "Its own record lists a doubt. In its lowest product a fragment is also bonded to a further atom of the surface, and other members may have missed such a form.", "r²SCAN+rVV10": -2.41, "HSE06-D3(BJ)": -2.28, "rev-vdW-DF2": -2.15, "RPBE": -1.75}, {"member": "GeH₄(g) → GeH₃* + H*", "r²SCAN+rVV10": -2.36, "HSE06-D3(BJ)": -2.4, "rev-vdW-DF2": -2.11, "RPBE": -1.75}, {"member": "PH₃(g) → PH₂* + H*", "r²SCAN+rVV10": -2.33, "HSE06-D3(BJ)": -2.36, "rev-vdW-DF2": -2.08, "RPBE": -1.7}, {"member": "SiH₂Cl₂(g) → SiHCl₂* + H*", "note": "Its own record lists a doubt. In RPBE another of its products lies lower.", "r²SCAN+rVV10": -2.43, "HSE06-D3(BJ)": -2.56, "rev-vdW-DF2": -2.21, "RPBE": -1.55}, {"member": "SiH₃CH₃(g) → SiH₂CH₃* + H*", "r²SCAN+rVV10": -2.3, "HSE06-D3(BJ)": -2.37, "rev-vdW-DF2": -2.06, "RPBE": -1.61}, {"member": "SiH₄(g) → SiH₃* + H*", "r²SCAN+rVV10": -2.22, "HSE06-D3(BJ)": -2.27, "rev-vdW-DF2": -1.98, "RPBE": -1.63}, {"member": "Si₂H₆(g) → Si₂H₅* + H*", "note": "Its own record lists a doubt.", "r²SCAN+rVV10": -2.55, "HSE06-D3(BJ)": -2.68, "rev-vdW-DF2": -2.27, "RPBE": -1.55}], "agreement": {"margin": 0.03, "all methods but RPBE": {"on_each_member's_sign": {"agree": 8, "disagree": 0}, "on_each_pair's_order": {"agree": 19, "disagree": 3, "too_close_to_tell": 6}}, "all methods": {"on_each_member's_sign": {"agree": 8, "disagree": 0}, "on_each_pair's_order": {"agree": 7, "disagree": 14, "too_close_to_tell": 7}}, "HSE06-D3(BJ) against r²SCAN+rVV10": {"on_each_member's_sign": {"agree": 8, "disagree": 0}, "on_each_pair's_order": {"agree": 19, "disagree": 3, "too_close_to_tell": 6}, "mean_difference": -0.0475, "mean_absolute_difference_as_percent_of_the_mean_size": 3.4, "mean_absolute_difference_in_changes_between_members_as_percent_of_their_mean_size": 68.9}, "rev-vdW-DF2 against r²SCAN+rVV10": {"on_each_member's_sign": {"agree": 8, "disagree": 0}, "on_each_pair's_order": {"agree": 24, "disagree": 0, "too_close_to_tell": 4}, "mean_difference": 0.25, "mean_absolute_difference_as_percent_of_the_mean_size": 10.5, "mean_absolute_difference_in_changes_between_members_as_percent_of_their_mean_size": 16.5}, "RPBE against r²SCAN+rVV10": {"on_each_member's_sign": {"agree": 8, "disagree": 0}, "on_each_pair's_order": {"agree": 12, "disagree": 10, "too_close_to_tell": 6}, "mean_difference": 0.714, "mean_absolute_difference_as_percent_of_the_mean_size": 29.9, "mean_absolute_difference_in_changes_between_members_as_percent_of_their_mean_size": 125.6}}}]}